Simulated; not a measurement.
{"formula": "Mg3AgZn2", "space_group": "P4/mmm", "property": "optical response and colour of a metal", "method": {"name": "r²SCAN", "program": "dft", "known_error": "In our tests on 21 metals, its reflectance near 633 nm missed the measured one by 4 percentage points in the median, but by 19 to 28 in copper, TiN and AuAl₂, and in an earlier test by 38 in VN."}, "notes": ["The spectrum is that of independent particles, without local fields or spin–orbit coupling. The free electrons' damping isn't calculated, but taken as 0.1 eV. The transitions between bands are smeared by 0.1 eV, and their lifetimes, which would smooth peaks and dips, are left out.", "A reflectance is a flat surface's at normal incidence, and the colour is that of its mirror reflection in daylight. They and ε are means over polarisations. The film is free-standing and has that mean ε, and the sunlight is AM1.5G. The sphere is far smaller than the wavelength, and a value for a range is a mean over photon energy. The dip is the lowest clear local minimum from 390 to 750 nm, and its place is only rough.", "The lowest plasmon is taken as the first energy at which ε₁ rises through zero with an ε₂ under 2, or under 5 if that zero is sharp. The strongest peak of energy loss can lie far higher. Over 8 eV ε₁ often grazes zero, so the plasmon can be many eV wide, and another zero could have counted. Its energy hasn't been tested against measurement."], "structure": {"cell": {"a": 3.307, "c": 9.647}, "sites": [["Mg", "1a", 0, 0, 0], ["Mg", "2g", 0, 0, 0.3305], ["Ag", "1d", 0.5, 0.5, 0.5], ["Zn", "2h", 0.5, 0.5, 0.1638]], "relaxed_in": "r²SCAN", "starting_structure": "a calculated one from the Alexandria database"}, "values": {"unscreened_plasma_energy_of_free_electrons_eV": 7.74, "least_unscreened_plasma_energy_over_polarisations_eV": 7.35, "polarisation_of_plasmon_and_onset": "none, as they are those of the mean ε", "lowest_plasmon_eV": 10.58, "interband_onset_eV": null, "reflectance_percent": {"450 nm": 88, "550 nm": 83, "633 nm": 86, "650 nm": 86}, "permittivity_at_633_nm": {"ε1": -30, "ε2": 15}, "dip_in_reflectance": {"wavelength_nm": 520, "reflectance_percent": 81}, "interband_ε2": {"0.5 eV": 65, "0.75 eV": 55, "1 eV": 59, "1.25 eV": 54, "1.5 eV": 32, "2 eV": 13, "3 eV": 4.2, "5 eV": 1.6}, "plasmonic_quality_−ε1/ε2_at_633_nm": 2.0, "colour_CIELAB": {"L*": 93, "a*": 3, "b*": -2, "C*": 4}, "sunlight_absorbed_by_an_opaque_piece_percent": 15, "daylight_through_a_10_nm_film_percent": 20, "width_of_hyperbolic_range_eV": 0.0, "absorption_of_a_small_sphere_in_water_um2_per_um3": {"400 to 700 nm": 6.9, "700 to 1350 nm": 1.5}, "mean_interband_ε2_from_800_to_2500_nm": 53}, "ground_state": {"method": "r²SCAN", "program": "dft", "energy_above_hull_meV_per_atom": 45, "magnetic_order": "none"}, "notes_on_the_results": {"notes": ["The free electrons' plasma energy is 7.74 eV (7.9 across c and 7.4 along c). With the transitions between bands, the lowest plasmon lies at 10.58 eV, where the mean ε₁ rises through zero and ε₂, with the free electrons' part, is 0.70.", "The mean ε₂ of the transitions between bands is already over 1 at 0.3 eV, the lowest energy that is looked at, so no onset is given. A clear window, in which it stays under 1 just above the plasmon, is looked for only where the plasmon lies under 5 eV.", "At 633 nm, depending on the polarisation, it reflects 88% across c and 82% along c, a contrast of 6 points.", "Between 0.5 and 5 eV, a small sphere of it in water absorbs with its most prominent peak at 2.40 eV, where its cross-section for each volume is 7.5 μm² per μm³ and ε is −19 + 12i for the polarisation that absorbs most. By 5 eV that cross-section has risen further, to 241. The sphere's plasmon needs ε₁ near −3.5 and a small ε₂."]}, "run_times": {"this_property": ["r²SCAN single point with independent-particle optics (6 atoms, 588 k-points, 147-point k-mesh for the optics, 70 bands, k·p interpolation between the k-points): 48 s on 4 vCPUs (Intel Xeon)."]}}